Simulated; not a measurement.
{"formula": "KPrTe4", "space_group": "P4/nbm", "property": "Bader charges", "method": {"name": "r²SCAN+rVV10, with Bader's analysis of the density", "program": "our DFT code", "known_error": "In our tests on ten compounds of lanthanides with 4f in the core, our DFT code's charge on the lanthanide was 0.03 to 0.08 e higher than VASP's, and no other element's differed by more."}, "notes": ["A Bader charge is not an oxidation state: in a salt it's usually smaller, and in an alloy it also counts how the atoms share the space.", "Our own script averages the atoms' charges, and gives any maximum of the density on a bond between two like atoms of a non-metal or metalloid to those atoms.", "The values leave out spin–orbit coupling.", "The remaining notes are on the crystal's structure and ground state.", "Pr is calculated as trivalent, with its 4f electrons held in the core, so their moment and levels are left out. Its PAW file is pslibrary's, regenerated with an added f projector that was set by agreement with VASP.", "Without spin–orbit coupling, a narrow gap in r²SCAN+rVV10 of a compound of Sb, Te, Hg or Tl can be too wide as well as too narrow.", "The ground state's values with spin–orbit coupling are our DFT code's without it, plus the changes that VASP finds in r²SCAN, since our DFT code can't add it with our PAW files that hold 4f electrons in the core."], "structure": {"origin_choice": 2, "cell": {"a": 6.946, "c": 8.707}, "sites": [["K", "2a", 0.25, 0.25, 0], ["Pr", "2b", 0.25, 0.25, 0.5], ["Te", "8m", 0.1078, 0.8922, 0.2789]], "relaxed_in": "r²SCAN+rVV10", "starting_structure": "a measured one from the Crystallography Open Database"}, "values": {"mean_charges_e": {"K": 0.8, "Pr": 1.72, "Te": -0.63}, "mean_basin_volumes_Å3": {"K": 22.2, "Pr": 21.6, "Te": 41.6}}, "ground_state": {"method": "r²SCAN+rVV10", "program": "our DFT code", "energy_above_hull_meV_per_atom": 0, "magnetic_order_without_4f_moments": "none"}, "run_times": {"this_property": ["Our DFT code, r²SCAN+rVV10 single point with Bader charges (12 atoms, 96 k-points): 35 s on 4 vCPUs (AMD EPYC)."]}}